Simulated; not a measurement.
{"material": "amorphous Al₀.₈Si₀.₂O₁.₃₇N₀.₁₅ on GaN", "family": "amorphous insulators on GaN and silicon carbide", "design": {"channel": "GaN", "host": "Al", "guest": "Si", "share": 0.2, "nitrogen": 0.1}, "what": "one cell of amorphous Al₀.₈Si₀.₂O₁.₃₇N₀.₁₅", "formula": "Al40N8O68Si10", "method": "Quenched from the melt with the learned potential PET-MAD, which also gave the vibrations, and relaxed with its cell in r²SCAN (our DFT code). The gap with vibrations is from one snapshot, so its difference from the gap at rest is noisy. A gap is at Γ. It passes over one filled level for every 20 anions, and up to as many empty ones that are spread over fewer than ten atoms. Our DFT code is version 0.2.0, and VASP is version 6.6.1, in our patched build r10. PET-MAD gives forces in two ways, as the gradient of its energy and by a quicker direct prediction, which needn't agree with it. This cell was quenched with the gradient, and the glasses in the method's own check against measurements with the direct forces. The optical permittivity is from r²SCAN in VASP.", "check_against_measurements": {"summary": "Barriers for holes were compared with 18 photoemission values from three groups, mostly of simple oxides on GaN. A change of insulator within one group's values was 0.63 eV off, against 1.03 eV for predicting no change, but among the metal oxides alone it was hardly better than predicting no change. Barriers for electrons failed the same check (1.6 eV off, no better than no change), and oxynitrides, the interface's own dipole and the other properties are unchecked.", "properties": {"barrier for holes": {"bar": "missed, with an error in a change of 0.63 eV, where 0.5 was allowed and predicting no change gives 1.03", "least_change_taken_as_resolved": "0.65 eV"}}, "failed": {"barrier for electrons": "an error in a change of 1.63 eV, against a bar of 0.50 and 1.60 for predicting no change"}}, "known_limit": "Against 12 measured cases on GaN and SiC, ten of this method's conduction edges were within about 0.8 eV, as often high as low. MgO's was about 3 eV too low, and that of an oxide of Al and Ti 1.5 eV too high. So a change in the barrier for electrons between insulators was no better than predicting none.", "caveats": ["By our own rule, a cell is partly crystallised if its cations' strongest Bragg peak is over half a perfect crystal's. Glassy ones have 0.15 to 0.4 of it, and some lie between.", "The hybrid's gaps of these glasses can miss those of real films by about 2 eV either way. Silica's is 9.9 eV against a measured 8.9 (Afanas'ev and Stesmans, 2000), and MgO's barriers on GaN are 2.3 eV for holes and 0.1 for electrons, against a measured 1.2 and 2.8 (Supardan and colleagues, 2019)."], "quench_ps": 13.8, "partly_crystallised": false, "density_g_cm3": 2.937, "optical_permittivity_zz": 2.795, "gap_ev": {"r2scan": 4.062, "hse06": 5.027, "dielectric_dependent_pbe0": 6.77, "dielectric_dependent_pbe0_with_vibrations": 6.665}, "cations": {"Al": {"anions_around": 4.4, "median_bond_angstrom": 1.815}, "Si": {"anions_around": 4.0, "median_bond_angstrom": 1.659}}, "largest_force_left_ev_angstrom": 0.033, "structure_from_learned_potential": {"lattice_angstrom": [[11.361, 0.0, 0.0], [0.0, 11.361, 0.0], [0.0, 0.0, 11.361]], "sites_fractional": [["Al", 0.9436, 0.2049, 0.1486], ["O", 0.8304, 0.4735, 0.3123], ["O", 0.2119, 0.4548, 0.0217], ["O", 0.8576, 0.4757, 0.9044], ["O", 0.8627, 0.7246, 0.2868], ["Al", 0.9767, 0.7291, 0.5869], ["O", 0.0331, 0.7065, 0.9131], ["Al", 0.1387, 0.4673, 0.3928], ["O", 0.5508, 0.7136, 0.7447], ["Al", 0.8867, 0.9669, 0.045], ["Al", 0.1383, 0.9543, 0.1629], ["O", 0.2983, 0.2474, 0.008], ["O", 0.9799, 0.9274, 0.1563], ["Al", 0.5858, 0.7272, 0.5715], ["O", 0.9497, 0.0865, 0.7685], ["Al", 0.9513, 0.8785, 0.3101], ["Al", 0.4447, 0.9854, 0.2613], ["N", 0.1362, 0.6584, 0.1298], ["Al", 0.7568, 0.3408, 0.2536], ["Al", 0.3815, 0.7992, 0.3864], ["Al", 0.3397, 0.3085, 0.3827], ["Al", 0.5184, 0.453, 0.2611], ["N", 0.8543, 0.629, 0.5295], ["Si", 0.8763, 0.1361, 0.3821], ["Si", 0.9492, 0.174, 0.8785], ["O", 0.5751, 0.0814, 0.2544], ["O", 0.4962, 0.9738, 0.7233], ["Al", 0.628, 0.014, 0.6472], ["Si", 0.165, 0.2026, 0.0042], ["O", 0.3363, 0.0438, 0.8803], ["Al", 0.2051, 0.5566, 0.64], ["O", 0.311, 0.2559, 0.2374], ["O", 0.4431, 0.2026, 0.4221], ["O", 0.1087, 0.6707, 0.6293], ["O", 0.6841, 0.8717, 0.8661], ["O", 0.3266, 0.0853, 0.6156], ["O", 0.6378, 0.3377, 0.9282], ["Al", 0.6663, 0.1099, 0.1298], ["Al", 0.7802, 0.8197, 0.755], ["O", 0.0631, 0.603, 0.3305], ["Si", 0.1311, 0.5077, 0.1302], ["O", 0.2413, 0.5307, 0.4904], ["O", 0.4912, 0.2258, 0.7915], ["Al", 0.5954, 0.183, 0.3826], ["Al", 0.5354, 0.8576, 0.8115], ["N", 0.9293, 0.824, 0.7055], ["O", 0.6035, 0.5818, 0.2341], ["O", 0.6768, 0.7524, 0.4141], ["O", 0.6047, 0.5709, 0.9672], ["O", 0.9962, 0.4701, 0.138], ["O", 0.4528, 0.4259, 0.1163], ["O", 0.7824, 0.216, 0.1479], ["Al", 0.4214, 0.3685, 0.7282], ["Si", 0.776, 0.3777, 0.9622], ["O", 0.8602, 0.0038, 0.3369], ["O", 0.0015, 0.4256, 0.4794], ["O", 0.9108, 0.8865, 0.9227], ["O", 0.6511, 0.4812, 0.7409], ["O", 0.7363, 0.9764, 0.0844], ["N", 0.3507, 0.9596, 0.3981], ["Si", 0.8209, 0.7287, 0.4286], ["O", 0.5168, 0.3609, 0.6035], ["Al", 0.613, 0.7378, 0.268], ["Al", 0.6436, 0.6093, 0.8181], ["Si", 0.1613, 0.7183, 0.997], ["O", 0.6962, 0.1032, 0.7506], ["Al", 0.4411, 0.0337, 0.9979], ["O", 0.5815, 0.0656, 0.5074], ["N", 0.9731, 0.2194, 0.3036], ["Al", 0.1841, 0.9735, 0.4048], ["O", 0.4946, 0.8325, 0.2789], ["O", 0.3743, 0.0078, 0.1303], ["O", 0.9343, 0.1117, 0.0144], ["O", 0.3611, 0.5212, 0.6654], ["N", 0.1812, 0.3022, 0.4142], ["O", 0.296, 0.275, 0.7393], ["O", 0.155, 0.0591, 0.0303], ["Si", 0.0048, 0.8383, 0.8271], ["O", 0.6043, 0.3287, 0.2861], ["Al", 0.4186, 0.0679, 0.5018], ["Al", 0.6933, 0.5955, 0.0976], ["Al", 0.8564, 0.4804, 0.4731], ["Al", 0.1495, 0.2191, 0.2763], ["O", 0.6798, 0.8548, 0.6311], ["O", 0.1958, 0.8532, 0.0351], ["O", 0.2586, 0.6599, 0.9134], ["Al", 0.0186, 0.0893, 0.6269], ["Al", 0.2133, 0.9636, 0.9235], ["O", 0.8464, 0.6336, 0.0827], ["Al", 0.8911, 0.6223, 0.9336], ["O", 0.5771, 0.5684, 0.5418], ["O", 0.0757, 0.2408, 0.6403], ["Al", 0.5224, 0.4363, 0.9755], ["O", 0.1609, 0.0639, 0.2752], ["O", 0.925, 0.159, 0.5165], ["O", 0.1301, 0.9017, 0.8164], ["Al", 0.6459, 0.8679, 0.0156], ["Al", 0.4067, 0.5508, 0.5129], ["O", 0.5753, 0.1209, 0.9984], ["Al", 0.9187, 0.5804, 0.2235], ["O", 0.83, 0.2566, 0.9006], ["N", 0.1183, 0.849, 0.3048], ["Si", 0.1563, 0.7069, 0.2775], ["O", 0.7833, 0.6779, 0.833], ["O", 0.1017, 0.0067, 0.5278], ["Si", 0.6298, 0.4468, 0.6045], ["O", 0.7422, 0.4274, 0.099], ["Al", 0.1493, 0.3079, 0.7556], ["O", 0.4391, 0.7201, 0.5052], ["O", 0.2913, 0.6959, 0.318], ["O", 0.1643, 0.4663, 0.7688], ["Al", 0.6253, 0.1895, 0.854], ["O", 0.4973, 0.8878, 0.9644], ["O", 0.4209, 0.4504, 0.3814], ["Al", 0.2663, 0.5095, 0.8829], ["Al", 0.3749, 0.1295, 0.7492], ["O", 0.7516, 0.2096, 0.3746], ["O", 0.2115, 0.4554, 0.2355], ["O", 0.0958, 0.2508, 0.123], ["Al", 0.0421, 0.2759, 0.4914], ["O", 0.7434, 0.3991, 0.5368], ["N", 0.0826, 0.2417, 0.8873], ["O", 0.9218, 0.8283, 0.4633], ["O", 0.4094, 0.4459, 0.8734], ["O", 0.6576, 0.7549, 0.118], ["Al", 0.3101, 0.356, 0.1212]]}, "structure_after_r2scan": {"lattice_angstrom": [[11.432, -0.42, 0.298], [-0.42, 11.381, -0.238], [0.298, -0.238, 11.152]], "sites_fractional": [["Al", 0.9565, 0.2544, 0.1526], ["O", 0.8353, 0.4772, 0.3047], ["O", 0.2239, 0.4466, 0.0091], ["O", 0.8581, 0.4748, 0.8893], ["O", 0.8695, 0.7204, 0.2822], ["Al", 0.9731, 0.7438, 0.5778], ["O", 0.0333, 0.7085, 0.899], ["Al", 0.1386, 0.4665, 0.3908], ["O", 0.563, 0.7095, 0.7498], ["Al", 0.9014, 0.9814, 0.0584], ["Al", 0.149, 0.9521, 0.1639], ["O", 0.3064, 0.2417, 0.9951], ["O", 0.9905, 0.9309, 0.1588], ["Al", 0.587, 0.7242, 0.5701], ["O", 0.9382, 0.0852, 0.7743], ["Al", 0.9505, 0.8804, 0.3068], ["Al", 0.4426, 0.9785, 0.2712], ["N", 0.1136, 0.6403, 0.1206], ["Al", 0.7462, 0.3562, 0.2461], ["Al", 0.3762, 0.7937, 0.3922], ["Al", 0.3366, 0.3066, 0.3879], ["Al", 0.5152, 0.4504, 0.2646], ["N", 0.8495, 0.6331, 0.5275], ["Si", 0.8673, 0.1332, 0.3785], ["Si", 0.9478, 0.1765, 0.8863], ["O", 0.5703, 0.0816, 0.2533], ["O", 0.5015, 0.9508, 0.7247], ["Al", 0.6325, 0.0078, 0.6352], ["Si", 0.1699, 0.1994, 0.9945], ["O", 0.3558, 0.0084, 0.8971], ["Al", 0.1822, 0.5809, 0.6398], ["O", 0.3153, 0.2623, 0.2359], ["O", 0.4332, 0.2, 0.4256], ["O", 0.1045, 0.6961, 0.6093], ["O", 0.6942, 0.8818, 0.8665], ["O", 0.3318, 0.0953, 0.6438], ["O", 0.6376, 0.3376, 0.9199], ["Al", 0.6766, 0.116, 0.1338], ["Al", 0.7827, 0.8227, 0.7496], ["O", 0.0584, 0.5966, 0.3301], ["Si", 0.132, 0.4881, 0.1151], ["O", 0.2358, 0.539, 0.4923], ["O", 0.4829, 0.2006, 0.8076], ["Al", 0.5895, 0.1863, 0.3861], ["Al", 0.5463, 0.849, 0.8232], ["N", 0.9324, 0.8372, 0.7041], ["O", 0.6046, 0.5831, 0.2378], ["O", 0.6778, 0.7475, 0.4157], ["O", 0.6166, 0.5738, 0.9713], ["O", 0.9934, 0.4314, 0.1293], ["O", 0.4557, 0.4251, 0.1172], ["O", 0.7888, 0.2348, 0.151], ["Al", 0.4292, 0.3286, 0.7508], ["Si", 0.7752, 0.3786, 0.9567], ["O", 0.852, 0.9977, 0.3321], ["O", 0.9933, 0.425, 0.479], ["O", 0.9252, 0.8937, 0.9338], ["O", 0.6662, 0.4847, 0.7308], ["O", 0.7469, 0.9861, 0.0905], ["N", 0.3434, 0.952, 0.4107], ["Si", 0.8198, 0.7259, 0.4252], ["O", 0.5076, 0.3542, 0.616], ["Al", 0.612, 0.74, 0.272], ["Al", 0.6482, 0.6074, 0.8178], ["Si", 0.1549, 0.7048, 0.9854], ["O", 0.6884, 0.1076, 0.741], ["Al", 0.449, 0.0147, 0.0186], ["O", 0.5672, 0.0662, 0.5111], ["N", 0.9765, 0.2198, 0.3087], ["Al", 0.1796, 0.9679, 0.4071], ["O", 0.4982, 0.8332, 0.2856], ["O", 0.3622, 0.99, 0.1462], ["O", 0.939, 0.1294, 0.0274], ["O", 0.3339, 0.5732, 0.6815], ["N", 0.1782, 0.306, 0.4186], ["O", 0.2826, 0.3435, 0.7531], ["O", 0.1568, 0.0556, 0.0232], ["Si", 0.0086, 0.8454, 0.8245], ["O", 0.5986, 0.3304, 0.2918], ["Al", 0.4069, 0.0717, 0.5109], ["Al", 0.703, 0.5984, 0.1012], ["Al", 0.8549, 0.4826, 0.4687], ["Al", 0.1518, 0.2144, 0.2791], ["O", 0.6855, 0.8577, 0.6263], ["O", 0.191, 0.8418, 0.0322], ["O", 0.2558, 0.6488, 0.9046], ["Al", 0.0056, 0.0918, 0.6268], ["Al", 0.2148, 0.951, 0.9245], ["O", 0.8592, 0.6252, 0.0765], ["Al", 0.8924, 0.6233, 0.9192], ["O", 0.5619, 0.5653, 0.5502], ["O", 0.064, 0.2453, 0.6383], ["Al", 0.528, 0.4398, 0.9751], ["O", 0.1669, 0.0622, 0.2829], ["O", 0.9121, 0.1494, 0.5178], ["O", 0.1392, 0.9038, 0.805], ["Al", 0.6633, 0.868, 0.022], ["Al", 0.3935, 0.5586, 0.5263], ["O", 0.5819, 0.1147, 0.0055], ["Al", 0.9325, 0.5797, 0.2115], ["O", 0.8277, 0.2535, 0.9065], ["N", 0.1156, 0.8437, 0.3008], ["Si", 0.1504, 0.7027, 0.2715], ["O", 0.7868, 0.6853, 0.8334], ["O", 0.0973, 0.0105, 0.5321], ["Si", 0.62, 0.448, 0.6006], ["O", 0.7339, 0.4319, 0.0954], ["Al", 0.1326, 0.3277, 0.7519], ["O", 0.4425, 0.7203, 0.5027], ["O", 0.2847, 0.6984, 0.3061], ["O", 0.1296, 0.485, 0.7573], ["Al", 0.626, 0.1854, 0.8594], ["O", 0.5123, 0.8762, 0.9828], ["O", 0.4174, 0.4512, 0.3917], ["Al", 0.2868, 0.506, 0.828], ["Al", 0.4082, 0.0672, 0.7612], ["O", 0.7451, 0.201, 0.3747], ["O", 0.2038, 0.4552, 0.2298], ["O", 0.1161, 0.2502, 0.1259], ["Al", 0.0295, 0.2761, 0.4871], ["O", 0.7243, 0.4031, 0.5134], ["N", 0.0845, 0.2448, 0.8877], ["O", 0.9153, 0.8362, 0.4621], ["O", 0.4367, 0.4535, 0.8602], ["O", 0.6761, 0.7579, 0.1239], ["Al", 0.3082, 0.3543, 0.1141]]}, "run_times": ["r²SCAN and HSE06 on the channel's crystal in our DFT code (4 atoms): 11 s on 16 vCPUs (Intel Xeon).", "melt and quench of the insulator on the channel with PET-MAD, 10 runs (303 atoms): 729 to 2,901 s each on 16 vCPUs (AMD EPYC, Intel Xeon).", "r²SCAN relaxation of the stack in our DFT code, 10 runs (393 atoms): 311 to 972 s each on 16 vCPUs (AMD EPYC, Intel Xeon).", "melt, quench and vibrations of the glass with PET-MAD, on its energy's gradient, 6 runs (126 atoms): 3,563 to 4,155 s each on 4 vCPUs (AMD EPYC).", "r²SCAN relaxation of the glass in our DFT code, 6 runs (126 atoms): 113 to 587 s each on 16 vCPUs (AMD EPYC, Intel Xeon).", "levels of the glass in our DFT code, once with HSE06 and twice with dielectric-dependent PBE0, 6 runs (126 atoms): 143 to 424 s each on 16 vCPUs (AMD EPYC, Intel Xeon)."]}